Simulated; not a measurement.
{"property": "core-level binding energies and their shifts (XPS)", "surface": "hydroxylated wurtzite ZnO(0001), with 5.6 bridging OH per nm²", "species": "SiHCl3 (trichlorosilane), after a reaction on the surface. It is split into Cl2HSi (bonded to the surface's O) and Cl (bonded to the surface's Zn). Within the adsorbate 1 Si–Cl bond opened. Within the slab 4 Zn–O and 1 O–H bonds opened and 1 O–H bond formed.", "structure_from": "r²SCAN+rVV10 in our DFT code relaxed it, after a search with a learned potential. That search was for the whole adsorbate and met this product on the way, so other products may lie lower, and the barrier to it wasn't calculated. In that functional it lies at -3.30 eV from the clean slab and the free adsorbate.", "series": ["Core levels of the products of the adsorption of the chlorosilanes on hydroxylated wurtzite ZnO(0001), with 5.6 bridging OH per nm², changing the number of Cl", "Core levels of the products of the adsorption of SiHCl3 on hydroxylated (0001) faces of semiconductors, changing the compound", "Core levels of the products of the adsorption of SiHCl3 on hydroxylated crystalline oxides, changing the oxide"], "slab": "The slab was cut from the bulk crystal, with 4 bilayers, of which the lowest 2 are held. It has one OH for every two top Zn, at places that were sought with the learned potential PET-MAD and ranked in r²SCAN+rVV10. Its back has H on half of the O, which fills its bands. Here its cell has 13 H, 54 O, 48 Zn, Si and 3 Cl in all, on 1.08 nm², which makes 0.92 of the added species per nm². The slab is undoped, so the field of the crystal's spontaneous polarisation isn't screened by carriers.", "definition": "A binding energy is the energy that takes one electron out of that atom's core shell, with the other electrons relaxed and the nuclei held, as in the main line of an X-ray photoelectron spectrum (XPS). It counts from the clean face's vacuum level, with the substrate's own lines held where they are on the clean face, as spectra are aligned in practice. A measured spectrum counts from the sample's Fermi level, and so lies several eV lower, so it's the distances between the lines here, the substrate's included, that compare with one. A shift is this line less the other, so that a positive one is a higher binding energy. Its initial-state part is the change in the depth of the shell's Kohn–Sham level without a hole, and its final-state part is the rest, which is negative where the hole is better screened. Satellites, multiplets and vibrations are left out.", "method": "Plane-wave PAW DFT in VASP 6.6.1, in r²SCAN, HSE06 and PBEsol, all on that one structure, with a cutoff of 450 eV, real-space projectors, Gaussian smearing of 0.05 eV, the Γ point, and the Coulomb kernel cut off across the vacuum. The PAW files are H, O, Zn, Si_GW and Cl_GW. Each energy is the difference of two self-consistent total energies, with and without the hole (ΔSCF). The hole is spherical and has no spin, and the rest of the core is frozen. The runs have no spin. The electron leaves the slab. Our own classical correction turns the thin slab, with a hole in every cell, into a thick solid with one hole. It treats the hole as a charge in a layered dielectric (after Komsa and Pasquarello, Phys. Rev. Lett. 110, 095505, 2013), whose permittivity is the slab's own answer to a field in r²SCAN. With a hole the bands' fillings are held, with few or no empty bands, so VASP's warnings of too few bands and of their order are expected. The energy is minimised until a step gains under 3 meV, or for at most 16 steps (twice, if those still gain over 30), in PBEsol from the ground state's orbitals, and then in each other functional from the last one's. That aims at the state which grows out of the ground state, though where the hole pulls an empty level down, electrons can drift into it. Charges are Bader's, from critic2, and count the hole's own. They're only a rough guide to a shift, since a hole makes its atom's basin swell, and the border between two atoms of one element moves easily. So a species' gain of Bader electrons overstates what the hole draws from the slab, most of all where its atom is bonded to the surface. A bond here is a distance within about 0.4 Å of the sum of two covalent radii. For H that is 0.3 Å, so a line's fragment may be named without an H that bridges to the surface.", "scale": "The calculation gives only differences, so each functional is made to match one measured line of each element, which no shift depends on: Si 2p3/2 at 107.1 eV in SiH4 gas (our estimate from the 107.3 eV that Ozaki et al., 2016 give for Si 2p, which we take for the doublet's centre); Cl 2p3/2 at 207.39 eV in HCl gas (as given by Beach, 1985); Zn 2p3/2 at 1021.8 eV from the Fermi level in zinc (as given by the X-Ray Data Booklet), with HSE06 made to match r²SCAN on ZnMe2 gas instead; O 1s at 539.9 eV in H2O gas (as given by Ozaki et al., 2016). ", "known_errors": "Our lab check was on OH, water and small molecules on oxides, half of them on TiO₂. r²SCAN missed 14 measured shifts between two lines of one element in one sample by 0.30 eV on average, or 11% of their mean size (HSE06 by 0.31 eV and PBEsol by 0.29 eV), and by 1.1 at most, and had the right sign in 14 of the 14 of 0.2 eV or more. It missed 4 distances between lines of unlike elements by 0.34 eV on average, or 0.16% (HSE06 by 0.26 eV and PBEsol by 0.53 eV), and by 0.5 at most. That met our own marks. It had no case like this one, with such a species on this sort of substrate, so these values' errors may be larger. The scale of Zn is set in a metallic crystal, and carries over to other materials less well. On such scales r²SCAN's binding energies of gases were off from measurements by -0.1 to +0.1 eV for Sn, -1.2 to -0.3 eV for Ti, -1.1 to -0.3 eV for Cr, +0.3 to +0.4 eV for Fe and +0.2 to +0.9 eV for Co (at most 0.3%), and no other element was tested. A distance between such a line and another element's has that error too, and shifts between like compounds should be surer. On the molecules by which we chose the PAW files, r²SCAN's shifts differed on average from those of all-electron PySCF, whose whole core relaxes, by 0.18 eV for Si (7%; 6 molecules; 0.11 eV in the final-state part alone), 0.09 eV for Cl (3%; 7 molecules; 0.03 eV in the final-state part alone), 0.14 eV for Zn (6%; 3 molecules; 0.29 eV in the final-state part alone) and 0.03 eV for O (2%; 8 molecules; 0.05 eV in the final-state part alone). In tests on a few insulators and semiconductors, a line moved by 0.03 eV on average and 0.16 at most with the holes twice as far apart, at the same coverage (21 holes, in PBEsol); by 0.03 eV on average and 0.10 at most with a thicker slab (9 holes, in PBEsol); by 0.01 eV on average and 0.08 at most with a finer k-mesh (15 holes, in PBEsol); by 0.03 eV on average and 0.13 at most with a cutoff of 600 eV and exact projectors (9 holes, in r²SCAN). Between our thin slabs of one compound, the distance of the substrate's own lines from each other varies by up to about 0.4 eV (0.7 in SrTiO₃). No shift of a surface species from a free molecule was checked against measurements, and such a one also has the error of the face's vacuum level. The lines are for this coverage, and include the field of the species in the other cells. In three PBEsol tests outside metals, a quarter of the coverage moved a line by 0.14 to 0.37 eV, or 14 to 27% of the species' change to the vacuum level. A line also depends on its structure: bonds 0.02 Å shorter moved one molecule's Hf 4f by 0.22 eV.", "substrate": {"about": "Its own lines are of a hole on one atom near the clean slab's middle, which is only 5 Å under its outermost atoms, moved by their initial-state shifts to the mean of that element's atoms there.", "doubt": "This polar slab has a field of its own, which tilted the inner levels by about 0.14 eV a bilayer in a PBEsol test of one ending. That lowers the top's lines against the substrate's own by roughly 0.2 eV, which isn't taken out, and can be most of a shift.", "binding_energy_eV": {"Zn 2p3/2": {"r²SCAN": 1024.07, "HSE06": 1024.06, "PBEsol": 1024.09}, "O 1s": {"r²SCAN": 533.28, "HSE06": 533.11, "PBEsol": 533.52}}, "standard_deviation_of_those_atoms'_levels_in_r²SCAN_eV": {"Zn": 0.13, "O": 0.07}, "electronic_permittivity_in_the_slab's_middle_in_r²SCAN": 4.5, "change_of_the_vacuum_level_from_the_clean_face's_in_r²SCAN_eV": 1.69}, "lines": [{"line": "Si 2p3/2", "atom": "Si1", "which_is": "Si in Cl2HSi, bonded to H and 2 Cl, and to O of the surface", "atoms_like_it_with_itself": 1, "bond_lengths_ang": {"H": [1.48], "Cl": [2.04, 2.11], "surface O": [1.57]}, "height_over_the_clean_face's_outermost_heavy_atom_ang": 1.8, "binding_energy_eV": {"r²SCAN": 105.78, "HSE06": 105.84, "PBEsol": 105.6}, "shifts": [{"from": "free SiHCl3's Si bonded to H and 3 Cl", "eV": {"r²SCAN": -3.76, "HSE06": -3.76, "PBEsol": -3.78}, "initial-state_part_in_r²SCAN_eV": -2.65, "final-state_part_in_r²SCAN_eV": -1.11}], "in_r²SCAN": {"bader_charge_without_and_with_the_hole_e": [2.91, 2.47], "species'_gain_of_bader_electrons_with_the_hole": 0.33, "correction_for_the_hole's_images_already_included_eV": 3.37}}, {"line": "Cl 2p3/2", "atom": "Cl2", "which_is": "Cl, bonded to Zn of the surface", "atoms_like_it_with_itself": 1, "bond_lengths_ang": {"surface Zn": [2.27]}, "hydrogen_bonds": ["accepted from O, 2.32 Å from the H"], "height_over_the_clean_face's_outermost_heavy_atom_ang": 0.9, "binding_energy_eV": {"r²SCAN": 201.28, "HSE06": 201.21, "PBEsol": 201.32}, "shifts": [{"from": "free SiHCl3's Cl bonded to Si", "eV": {"r²SCAN": -5.32, "HSE06": -5.38, "PBEsol": -5.27}, "initial-state_part_in_r²SCAN_eV": -3.59, "final-state_part_in_r²SCAN_eV": -1.73}], "in_r²SCAN": {"bader_charge_without_and_with_the_hole_e": [-0.71, 0.03], "species'_gain_of_bader_electrons_with_the_hole": 0.22, "correction_for_the_hole's_images_already_included_eV": 3.13}}, {"line": "Cl 2p3/2", "atom": "Cl3", "which_is": "Cl in Cl2HSi, bonded to Si", "atoms_like_it_with_itself": 1, "bond_lengths_ang": {"Si": [2.04]}, "height_over_the_clean_face's_outermost_heavy_atom_ang": 3.6, "binding_energy_eV": {"r²SCAN": 203.43, "HSE06": 203.42, "PBEsol": 203.39}, "shifts": [{"from": "free SiHCl3's Cl bonded to Si", "eV": {"r²SCAN": -3.18, "HSE06": -3.18, "PBEsol": -3.2}, "initial-state_part_in_r²SCAN_eV": -2.13, "final-state_part_in_r²SCAN_eV": -1.05}], "in_r²SCAN": {"bader_charge_without_and_with_the_hole_e": [-0.76, 0.03], "species'_gain_of_bader_electrons_with_the_hole": 0.17, "correction_for_the_hole's_images_already_included_eV": 3.6}}, {"line": "Cl 2p3/2", "atom": "Cl4", "which_is": "Cl in Cl2HSi, bonded to Si", "atoms_like_it_with_itself": 1, "bond_lengths_ang": {"Si": [2.11]}, "height_over_the_clean_face's_outermost_heavy_atom_ang": 1.3, "binding_energy_eV": {"r²SCAN": 203.35, "HSE06": 203.34, "PBEsol": 203.29}, "shifts": [{"from": "free SiHCl3's Cl bonded to Si", "eV": {"r²SCAN": -3.25, "HSE06": -3.25, "PBEsol": -3.3}, "initial-state_part_in_r²SCAN_eV": -1.76, "final-state_part_in_r²SCAN_eV": -1.49}], "in_r²SCAN": {"bader_charge_without_and_with_the_hole_e": [-0.77, -0.02], "species'_gain_of_bader_electrons_with_the_hole": 0.16, "correction_for_the_hole's_images_already_included_eV": 3.3}}, {"line": "Zn 2p3/2", "atom": "Zn5", "which_is": "surface Zn bonded to 3 O, and to Cl of the species", "atoms_like_it_with_itself": 1, "bond_lengths_ang": {"O": [1.96, 1.96, 1.98], "species Cl": [2.27]}, "height_over_the_clean_face's_outermost_heavy_atom_ang": -1.3, "binding_energy_eV": {"r²SCAN": 1024.12, "HSE06": 1024.14, "PBEsol": 1024.11}, "shifts": [{"from": "the substrate's own line", "eV": {"r²SCAN": 0.05, "HSE06": 0.08, "PBEsol": 0.02}, "initial-state_part_in_r²SCAN_eV": 0.0, "final-state_part_in_r²SCAN_eV": 0.05}], "in_r²SCAN": {"bader_charge_without_and_with_the_hole_e": [1.24, 1.82], "correction_for_the_hole's_images_already_included_eV": 2.94}}, {"line": "O 1s", "atom": "O6", "which_is": "surface O bonded to Zn, and to Si of the species", "atoms_like_it_with_itself": 1, "bond_lengths_ang": {"Zn": [1.96], "species Si": [1.57]}, "hydrogen_bonds": ["accepted from O, 1.69 Å from the H"], "height_over_the_clean_face's_outermost_heavy_atom_ang": 0.6, "binding_energy_eV": {"r²SCAN": 534.17, "HSE06": 534.09, "PBEsol": 534.26}, "shifts": [{"from": "the substrate's own line", "eV": {"r²SCAN": 0.89, "HSE06": 0.98, "PBEsol": 0.74}, "initial-state_part_in_r²SCAN_eV": -0.04, "final-state_part_in_r²SCAN_eV": 0.93}], "in_r²SCAN": {"bader_charge_without_and_with_the_hole_e": [-1.5, -0.87], "correction_for_the_hole's_images_already_included_eV": 3.22}}, {"line": "O 1s", "atom": "O7", "which_is": "surface O bonded to 2 H and Zn", "atoms_like_it_with_itself": 1, "bond_lengths_ang": {"H": [0.98, 1.0], "Zn": [2.07]}, "hydrogen_bonds": ["donated to Cl, 2.32 Å from the H", "donated to O, 1.69 Å from the H"], "height_over_the_clean_face's_outermost_heavy_atom_ang": 0.7, "binding_energy_eV": {"r²SCAN": 536.33, "HSE06": 536.31, "PBEsol": 536.22}, "shifts": [{"from": "the substrate's own line", "eV": {"r²SCAN": 3.05, "HSE06": 3.2, "PBEsol": 2.7}, "initial-state_part_in_r²SCAN_eV": 1.21, "final-state_part_in_r²SCAN_eV": 1.84}], "in_r²SCAN": {"bader_charge_without_and_with_the_hole_e": [-1.33, null], "correction_for_the_hole's_images_already_included_eV": 3.13}}, {"line": "Zn 2p3/2", "atom": "Zn8", "which_is": "surface Zn bonded to 4 O", "atoms_like_it_with_itself": 3, "bond_lengths_ang": {"O": [1.97, 1.99, 2.01, 2.11]}, "height_over_the_clean_face's_outermost_heavy_atom_ang": -1.2, "binding_energy_eV": {"r²SCAN": 1024.62, "HSE06": 1024.66, "PBEsol": 1024.54}, "shifts": [{"from": "the substrate's own line", "eV": {"r²SCAN": 0.55, "HSE06": 0.6, "PBEsol": 0.45}, "initial-state_part_in_r²SCAN_eV": 0.33, "final-state_part_in_r²SCAN_eV": 0.22}], "in_r²SCAN": {"bader_charge_without_and_with_the_hole_e": [1.3, 1.87], "range_of_the_like_atoms'_initial-state_shifts_from_this_one_eV": [-0.21, 0.13], "correction_for_the_hole's_images_already_included_eV": 2.93}}], "agreement_of_the_functionals": {"shifts_whose_sign_they_agree_on": 7, "shifts_whose_sign_they_disagree_on": 0, "other_shifts_within_0.1_eV_of_zero_in_one_or_more": 1, "their_mean_span": "0.14 eV, or 6% of the shifts' mean size"}, "clean_face's_top_atoms'_binding_energies_in_r²SCAN_eV": ["O bonded to H and 3 Zn, 0.0 Å deep: 534.63", "Zn bonded to 5 O, 1.1 Å deep: 1024.53", "Zn bonded to 4 O, 1.4 Å deep: 1024.38", "O bonded to 4 Zn, 1.7 Å deep: 533.29", "O bonded to 4 Zn, 2.1 Å deep: 533.06"], "structure": {"about": "In Å, with z along the outward normal. The atoms with lines are numbered, and the rest of the species and the slab's nearest atoms follow.", "cell_ang": [[11.174, 0.0, 0.0], [-5.587, 9.677, 0.0], [0.0, 0.0, 25.0]], "atoms": ["Si1 0.00 0.00 0.00", "Cl2 -3.91 -1.34 -0.84", "Cl3 -0.94 0.05 1.81", "Cl4 0.30 -2.04 -0.44", "Zn5 -3.63 -1.08 -3.07", "O6 -0.82 0.74 -1.13", "O7 -3.28 1.78 -1.10", "Zn8 -0.81 -2.84 -3.01", "H 1.38 0.50 0.19", "H -3.76 0.98 -0.82", "H -2.34 1.47 -1.00", "O -5.50 -1.02 -3.65", "O -2.60 -2.57 -3.80", "Zn -0.75 0.52 -3.07", "O -2.60 0.48 -3.71", "O 0.26 -4.43 -3.55", "O 0.17 -1.17 -3.54", "Zn -3.60 2.06 -3.12", "O -1.84 -4.26 -1.81", "H -1.94 -4.05 -0.88", "H -2.06 -7.52 -0.83", "Zn -3.43 -4.21 -3.12", "H -7.56 -1.13 -0.84", "O 0.16 2.25 -3.53", "Zn -5.44 -1.07 -5.59", "Zn 0.19 -4.35 -5.55", "Zn -0.95 -5.96 -2.89", "Zn -2.64 0.51 -5.68", "O -0.72 -2.73 -6.24", "Zn 0.17 -1.11 -5.55", "Zn -2.63 -2.66 -5.74", "Zn -6.49 -2.62 -2.89", "O -3.60 -1.06 -6.34"]}, "run_times": ["the ground state of a slab in VASP, in PBEsol and then r²SCAN and then HSE06, with its answer to a field (119 atoms): 1,980 s on 16 vCPUs (Intel Xeon).", "a core hole of a slab in VASP, in PBEsol and then r²SCAN and then HSE06, 8 runs (119 atoms): 1,234 to 1,672 s each on 16 vCPUs (AMD EPYC, Intel Xeon)."]}